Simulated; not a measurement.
{"what": "The passage of one Ti atom through monolayer 1H-TaS₂ with one S vacancy in the upper face.", "series": ["Metals through monolayer 1H-TaS₂ with one S vacancy in the upper face (the metal changes)", "Ti through openings in monolayer 1H-TaS₂ (the opening changes)", "Ti through sheets with one chalcogen vacancy in the upper face (the sheet changes)"], "method": "Plane-wave PAW DFT in our DFT code, with a smooth cutoff about 360 eV, Gaussian smearing of 0.1 eV, a dipole correction and a search for lower electronic states at each minimum and top. Structures, and every value that names no other method, are from rev-vdW-DF2 on a shifted 2×2 k-mesh, at its own lattice constant. The values of r²SCAN+rVV10, RPBE are single points at those structures, and not their own minima or saddles. RPBE has no dispersion. In our tests r²SCAN+rVV10 made cells of this sheet magnetic with no guest, which is probably false and makes that method's values noisy. Each value under energies includes the change that rev-vdW-DF2 gave on a shifted 4×4 k-mesh. The periodic cell is neutral, with one guest, and the sheet free-standing, with no substrate, metal film or field. Energies are static, with no zero-point or thermal terms, and with collinear spin and no spin–orbit coupling.", "search": "The learned potential PET-MAD-S 1.6 proposed the structures: it dropped the atom on up to ten spots of each face (or of one, where they're alike) and put it at 16 random places in the sheet, all within 2.5 Å of the defect's middle, and relaxed 15 ways through, of which 3 had their minima relaxed in DFT. The minima and tops given here were then relaxed in rev-vdW-DF2, with every atom free and the cell fixed, the tops by a climbing elastic band. The atom was also dropped into the widest channel in rev-vdW-DF2 itself. The path is the lowest over all those hops, which may be joined through copies by symmetry. Hops that looked far lower than the highest weren't climbed. No path was tried on which the atom stays behind in place of one of the sheet's, so a lower route may exist. The landings and the path were chosen on the coarser k-mesh. In choosing the deepest minimum, two more within 0.15 eV of the lowest were also compared on the finer one.", "lab_check": "The barriers are unchecked, as we found no measured one for a metal's passage through a known opening. Against related measurements, mostly on supported sheets or bulk crystals, r²SCAN+rVV10 missed two of our marks. Taking a top under the free atom's energy plus 0.3 eV as passable, it gave 4 of 5 reported outcomes (3 of them inferred with DFT's help), but not the only one that was blocked, Au at bilayer silica. For K on graphene it gave a binding 46% (0.46 eV) stronger, and a height just over 7% lower, than those on graphite, against marks of 25% and 7%. It met our marks on 6 bond lengths in graphene's holes (1.2% off on average; 4 are EXAFS fits of N-doped carbon powders) and on adatoms' sites and magnetism (5 of 6 right, but not Co's site).", "known_errors": "The search can miss a lower path or minimum. A second one, with other random starts and twice the effort, moved 5 of 58 random cases' barriers by over 0.1 eV: one down by 0.4 eV (53%), and four up by 8 to 14%. Another learned potential led DFT to a barrier over 0.1 eV lower in 2 of 27 (by 4 to 5%), and to such a deeper minimum in 1 of 28 (by 7% of its binding). Cells about twice as large moved 10 barriers by 0.05 eV on average (1.5% of their mean, but 45% of the smallest), and their binding energies by up to 7%, though the cases that depend most on the k-mesh weren't among them. In 4 cases VASP, on the same structures, differed by up to 0.02 eV in the barrier (at most 8%) and up to 0.13 eV in the binding energy (29% of that one).", "definitions": "A minimum counts if the guest has pulled none of the sheet's atoms from its place and lies within 3.3 Å of the defect's axis, or else only where no other was found. A landing is the lowest such one that an atom dropped from that side relaxed into, which can lie within the sheet, or at which the proposed paths stopped at over 2.1 Å from the middle on that side, if the way from there has the same top. A barrier is the path's top over that landing, so it leaves out the energy to get away again afterwards. The binding energy is the free atom's and the empty sheet's, less that of the deepest minimum that counts, which needn't lie on the path. A height is over the sheet's middle plane, as that lies about the atom. The solid metal is hcp Ti.", "empty_sheet": {"cell": "Ta16S31", "unstrained_lattice_constant_A": 3.325, "faces_are_alike": false, "widest_straight_channel_radius_to_the_nuclei_A": 1.9, "cell_moment_muB": {"rev-vdW-DF2": 0.0, "r²SCAN+rVV10": 0.07, "RPBE": 0.0}, "work_function_of_the_upper_face_eV": 5.92, "about": "This is the lowest form that was found from starts near the plain cut. One whose atoms have hopped to other sites could be lower.", "largest_move_as_the_opening_relaxed_A": 0.66}, "free_atom_moment_muB": {"rev-vdW-DF2": 3.47, "r²SCAN+rVV10": 4.0, "RPBE": 3.67}, "energies": {"barrier_from_above_eV": {"rev-vdW-DF2": 2.39, "r²SCAN+rVV10": 2.48, "RPBE": 2.22}, "barrier_from_below_eV": {"rev-vdW-DF2": 2.39, "r²SCAN+rVV10": 2.48, "RPBE": 2.22}, "binding_energy_eV": {"rev-vdW-DF2": 5.77, "r²SCAN+rVV10": 5.29, "RPBE": 5.07}, "top_over_the_free_atom_eV": {"rev-vdW-DF2": -3.38, "r²SCAN+rVV10": -2.8, "RPBE": -2.85}, "deepest_minimum_over_the_solid_metal_eV": {"rev-vdW-DF2": -0.38}, "top_over_the_solid_metal_eV": {"rev-vdW-DF2": 2.01}, "deepest_minimum_over_an_adatom_on_the_perfect_sheet_eV": {"rev-vdW-DF2": 0.82, "r²SCAN+rVV10": 0.5, "RPBE": 0.72}, "top_over_an_adatom_on_the_perfect_sheet_eV": {"rev-vdW-DF2": 3.21, "r²SCAN+rVV10": 2.98, "RPBE": 2.94}}, "rates": {"about": "log₁₀ of the passages a second of an atom at the upper landing, by Arrhenius's law with an assumed, and not calculated, attempt frequency of 10¹³ per second. It leaves out getting away on the far side, and the atom's leaving by easier ways.", "at_100_C": {"rev-vdW-DF2": -19.3, "r²SCAN+rVV10": -20.5, "RPBE": -17.0, "spread_in_decades": 3.5}, "at_400_C": {"rev-vdW-DF2": -4.9, "r²SCAN+rVV10": -5.6, "RPBE": -3.6, "spread_in_decades": 1.9}}, "landing_from_above": {"nearest_neighbours_A": {"S": [2.25, 2.26, 2.26], "Ta": [2.94, 2.96, 3.05]}, "guest_hirshfeld_moment_muB": 0.0, "guest_bader_charge_e": 1.33, "largest_move_of_a_sheet_atom_A": 1.9, "cell_moment_muB": {"rev-vdW-DF2": 0.0, "r²SCAN+rVV10": 2.29, "RPBE": 0.0}, "work_function_of_the_upper_face_eV": 5.2}, "landing_from_below": {"height_A": -2.25, "nearest_neighbours_A": {"S": [2.25, 2.26, 2.26], "Ta": [2.94, 2.94, 3.05]}, "guest_hirshfeld_moment_muB": 0.0, "guest_bader_charge_e": 1.33, "largest_move_of_a_sheet_atom_A": 0.21, "cell_moment_muB": {"rev-vdW-DF2": 0.0, "r²SCAN+rVV10": 2.06, "RPBE": 0.0}, "work_function_of_the_upper_face_eV": 5.86}, "top_of_the_path": {"height_A": -0.74, "nearest_neighbours_A": {"S": [2.27, 2.28, 2.34, 2.45], "Ta": [2.91, 3.2, 3.25, 3.33]}, "guest_hirshfeld_moment_muB": 0.0, "guest_bader_charge_e": 1.49, "sheet_bonds_opened": ["S–Ta from 2.38 to 4.08 Å", "S–Ta from 2.42 to 4.32 Å", "S–Ta from 2.49 to 4.59 Å", "S–Ta from 2.49 to 4.45 Å"], "sheet_bonds_made": ["S–Ta from 5.08 to 2.70 Å", "S–Ta from 3.89 to 2.47 Å"], "largest_move_of_a_sheet_atom_A": 2.61, "cell_moment_muB": {"rev-vdW-DF2": 0.0, "r²SCAN+rVV10": 1.82, "RPBE": 0.0}, "work_function_of_the_upper_face_eV": 5.53, "energy_of_bending_the_sheet_alone_eV": 4.48}, "path": {"about": "From above to below, in rev-vdW-DF2, without the finer mesh. Energies count from the landing from above, and the images' include the smearing's entropy.", "steps": [{"minimum_eV": 0.0, "height_A": 2.2, "nearest_neighbours_A": {"S": [2.25, 2.26, 2.26], "Ta": [2.94, 2.96, 3.05]}}, {"hop": "climbed", "top_eV": 1.63, "images_height_A": [2.2, 2.0, 1.62, 1.53, 1.47, 1.43, 1.15, 0.9], "images_eV": [0.0, 0.12, 0.31, 0.47, 1.08, 1.65, 1.41, 1.1], "images_cell_moment_muB": [0, 0, 0, 0, 0, 0, 0, 0]}, {"minimum_eV": 1.07, "height_A": 0.9, "nearest_neighbours_A": {"S": [2.25, 2.43, 2.45, 2.53], "Ta": [2.85, 2.9, 3.14, 3.31]}}, {"hop": "climbed", "top_eV": 2.37, "images_height_A": [0.9, 0.47, 0.11, -0.22, -0.74, -1.12, -1.31, -1.4, -1.44], "images_eV": [1.1, 1.12, 1.63, 2.03, 2.38, 2.21, 1.96, 1.7, 1.09], "images_cell_moment_muB": [0, 0, 0, 0, 0, 0, 0, 0, 0]}, {"minimum_eV": 1.07, "height_A": -1.44, "nearest_neighbours_A": {"S": [2.27, 2.31, 2.39, 2.44], "Ta": [2.68, 2.99, 3.09]}}, {"hop": "climbed", "top_eV": 1.85, "images_height_A": [-1.44, -1.44, -1.46, -1.82, -2.11, -2.21, -2.25], "images_eV": [1.09, 1.24, 1.51, 1.86, 1.17, 0.22, 0.0], "images_cell_moment_muB": [0, 0, 0, 0, 0, 0, 0]}, {"minimum_eV": -0.03, "height_A": -2.25, "nearest_neighbours_A": {"S": [2.25, 2.26, 2.26], "Ta": [2.94, 2.94, 3.05]}}], "crosses_this_far_from_the_axis_A": 2.0, "higher_paths_tops_eV": [2.76]}, "structures": {"about": "Cartesian positions in Å, from rev-vdW-DF2, of the guest and of 24 of the sheet's atoms about its way.", "cell": [[13.302, 0.0, 0.0], [-6.651, 11.52, 0.0], [0.0, 0.0, 17.0]], "empty": ["Ta -1.92 1.11 -0.05", "S 0.00 0.00 -0.91", "Ta -3.37 3.79 0.00", "S -1.64 2.89 1.57", "S -1.68 2.93 -1.62", "Ta 0.00 -2.22 -0.06", "S 1.67 -2.86 1.57", "S 1.70 -2.92 -1.63", "Ta 1.93 1.11 -0.06", "S 3.31 -0.02 1.57", "S 3.38 -0.01 -1.63", "Ta 0.00 3.83 -0.02", "S 1.64 2.88 1.57", "S 1.68 2.93 -1.63", "Ta 3.33 -1.92 -0.02", "S -4.97 -2.87 1.56", "S -4.98 -2.88 -1.57", "Ta -4.97 1.02 0.00", "S -3.32 -0.02 1.57", "S -3.37 -0.01 -1.62", "Ta -1.61 -4.81 0.00", "Ta -3.32 -1.92 -0.02", "S -1.67 -2.86 1.57", "S -1.70 -2.92 -1.63"], "landing_from_above": ["Ti -1.52 -0.86 2.19", "Ta -1.87 1.04 -0.02", "S 0.13 0.07 0.98", "Ta -3.31 3.81 -0.05", "S -1.66 2.89 1.57", "S -1.63 2.84 -1.63", "Ta -0.03 -2.15 -0.02", "S 1.68 -2.88 1.58", "S 1.64 -2.83 -1.64", "Ta 1.93 1.10 -0.14", "S 3.38 0.01 1.50", "S 3.35 -0.04 -1.70", "Ta -0.01 3.81 -0.06", "S 1.70 2.91 1.50", "S 1.64 2.92 -1.70", "Ta 3.30 -1.93 -0.06", "S -5.02 -2.89 1.56", "S -4.96 -2.86 -1.60", "Ta -5.02 0.99 -0.07", "S -3.50 0.06 1.63", "S -3.32 -0.02 -1.60", "Ta -1.65 -4.83 -0.07", "Ta -3.37 -1.95 0.03", "S -1.70 -3.05 1.64", "S -1.68 -2.85 -1.60"], "landing_from_below": ["Ti -1.51 -0.87 -2.26", "Ta -1.87 1.04 -0.05", "S 0.13 0.08 -1.04", "Ta -3.31 3.81 -0.02", "S -1.64 2.84 1.57", "S -1.66 2.89 -1.64", "Ta -0.03 -2.15 -0.05", "S 1.64 -2.84 1.57", "S 1.67 -2.88 -1.64", "Ta 1.92 1.11 0.07", "S 3.35 -0.04 1.63", "S 3.37 0.01 -1.56", "Ta -0.01 3.81 -0.01", "S 1.64 2.92 1.63", "S 1.70 2.91 -1.56", "Ta 3.29 -1.92 -0.01", "S -4.97 -2.87 1.53", "S -5.02 -2.90 -1.62", "Ta -5.02 0.99 0.00", "S -3.31 -0.03 1.54", "S -3.50 0.05 -1.70", "Ta -1.65 -4.84 0.00", "Ta -3.37 -1.95 -0.09", "S -1.68 -2.86 1.54", "S -1.70 -3.05 -1.70"], "top_of_the_path": ["Ti -2.23 -0.26 -0.78", "Ta -2.70 2.87 -1.82", "S 0.03 -0.03 -0.94", "Ta -3.69 3.93 0.55", "S -1.70 2.53 0.34", "S -0.78 3.27 -2.94", "Ta 0.20 -2.18 0.18", "S 1.78 -2.94 1.76", "S 1.67 -3.01 -1.48", "Ta 1.98 0.95 -0.06", "S 3.35 -0.05 1.63", "S 3.46 -0.11 -1.60", "Ta 0.19 3.88 -0.58", "S 1.48 2.79 1.36", "S 1.96 2.77 -1.77", "Ta 3.37 -1.98 0.08", "S -5.27 -3.14 1.94", "S -4.85 -2.80 -1.19", "Ta -5.11 0.97 -0.10", "S -3.34 -0.08 1.27", "S -3.57 0.66 -2.37", "Ta -1.61 -4.81 0.18", "Ta -3.35 -2.40 0.85", "S -1.41 -3.01 2.02", "S -1.82 -2.65 -1.18"]}, "run_times": ["relaxation with rev-vdW-DF2 in our DFT code (3 atoms): 9 s on 8 vCPUs (AMD EPYC).", "starting structures, relaxed by the learned potential PET-MAD-S 1.6 (47 atoms): 53 s on 4 vCPUs (AMD EPYC).", "rev-vdW-DF2 relaxations in our DFT code, with searches for lower electronic states, 28 runs (47 to 48 atoms): 70 to 382 s each on 16 vCPUs (AMD EPYC, Intel Xeon).", "a search for resting places and paths, by the learned potential PET-MAD-S 1.6 (48 atoms): 891 s on 8 vCPUs (AMD EPYC).", "rev-vdW-DF2 climbing elastic band in our DFT code, with a search for lower electronic states at its top, 7 runs (48 atoms): 498 to 859 s each on 16 vCPUs (AMD EPYC, Intel Xeon).", "single points in our DFT code, with searches for lower electronic states, by rev-vdW-DF2, r²SCAN+rVV10, RPBE, 7 runs (1 to 48 atoms): 110 to 2,690 s each on 16 vCPUs (AMD EPYC, Intel Xeon).", "single points in our DFT code, with searches for lower electronic states, by rev-vdW-DF2 (47 atoms): 103 s on 16 vCPUs (AMD EPYC).", "rev-vdW-DF2 single points of the free atom in our DFT code, from 2 starts of its spin, with searches for lower electronic states (1 atoms): 129 s on 8 vCPUs (Intel Xeon).", "r²SCAN+rVV10 single points of the free atom in our DFT code, from 2 starts of its spin, with searches for lower electronic states (1 atoms): 223 s on 8 vCPUs (Intel Xeon).", "RPBE single points of the free atom in our DFT code, from 2 starts of its spin, with searches for lower electronic states (1 atoms): 143 s on 8 vCPUs (Intel Xeon).", "rev-vdW-DF2 relaxation of the solid metal in our DFT code (2 atoms): 12 s on 8 vCPUs (AMD EPYC)."]}